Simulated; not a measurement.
{"formula": "Li4NiOsO6", "space_group": "C2", "property": "magnetic ordering temperature, exchange couplings and magnons", "method": {"name": "r²SCAN+U (U = 2.4 eV on Ni) fit to collinear orders' energies, with a classical Monte Carlo", "program": "The DFT code and UppASD 6.0.2", "known_error": "On oxides and fluorides with a U it was mostly too low, and came within a quarter of the measured ordering temperature for 7 of 9 in our first test but only 1 of 11 in a second, where it gave 0.1 to 2 times the measured one, and it was far too high for a ferromagnetic iodide."}, "notes": ["The couplings are from the energies of collinear orders, with the relaxed crystal held. 25 runs were made, in cells of up to 24 atoms. The k-meshes have 180 to 360 points.", "The Curie–Weiss temperature is much rougher than an ordering temperature, and can have the wrong sign where couplings compete.", "A coupling's neighbours are the number of such pairs that an atom of its first site has, on average.", "With the same couplings, quantum spins S would have mean-field and Curie–Weiss temperatures (S + 1)/S times as large as these classical ones.", "With a U the couplings and magnons may still be too strong. Classical spins order too low, which can hide that in the temperature.", "The values leave out spin–orbit coupling.", "The remaining notes are on the crystal's structure and ground state.", "The magnetic orders were compared without spin–orbit coupling, which is strong on Os, and can change which is lowest.", "r²SCAN+U can choose the wrong magnetic order, or give one to a crystal that really has none."], "caution": "Some of these results are doubtful; see the notes after them.", "values": {"neel_temperature_K": 137, "mean_field_temperature_K": 246, "curie_weiss_temperature_K": 123, "model_keeps_the_order": true, "magnon_bandwidth_meV": 105, "fastest_magnon_speed_km_per_s": 15, "slowest_magnon_speed_km_per_s": 1.9, "mean_spins_with_what_they_induce_μB": {"Ni": 2.0, "Os": 2.0}, "chief_couplings": [{"pair": "Ni–Os", "distance_Å": 2.94, "neighbours": 2, "spins": "parallel", "J_meV": 18.7}, {"pair": "Ni–Os", "distance_Å": 2.94, "neighbours": 1, "spins": "opposed", "J_meV": -6.3}, {"pair": "Ni–Os", "distance_Å": 5.03, "neighbours": 2, "spins": "parallel", "J_meV": -0.28}, {"pair": "Ni–Os", "distance_Å": 5.86, "neighbours": 2, "spins": "opposed", "J_meV": -5.6}, {"pair": "Ni–Os", "distance_Å": 6.51, "neighbours": 2, "spins": "opposed", "J_meV": 0.33}, {"pair": "Ni–Ni", "distance_Å": 5.03, "neighbours": 2, "spins": "parallel", "J_meV": 1.0}, {"pair": "Ni–Ni", "distance_Å": 5.07, "neighbours": 2, "spins": "parallel", "J_meV": -4.3}, {"pair": "Ni–Ni", "distance_Å": 5.09, "neighbours": 4, "spins": "opposed", "J_meV": 0.27}, {"pair": "Ni–Ni", "distance_Å": 5.82, "neighbours": 2, "spins": "parallel", "J_meV": -0.8}, {"pair": "Os–Os", "distance_Å": 5.03, "neighbours": 2, "spins": "parallel", "J_meV": 6.5}, {"pair": "Os–Os", "distance_Å": 5.07, "neighbours": 2, "spins": "parallel", "J_meV": 7.3}, {"pair": "Os–Os", "distance_Å": 5.09, "neighbours": 4, "spins": "opposed", "J_meV": -1.3}, {"pair": "Os–Os", "distance_Å": 6.53, "neighbours": 4, "spins": "opposed", "J_meV": 2.1}]}, "structure": {"cell": {"a": 5.071, "b": 8.829, "c": 5.033, "beta": 109.72}, "sites": [["Li", "2a", 0, 0, 0], ["Li", "2a", 0, 0.3175, 0], ["Li", "2a", 0, 0.6764, 0], ["Li", "2b", 0, 0.1672, 0.5], ["Ni", "2b", 0, 0.8291, 0.5], ["Os", "2b", 0, 0.497, 0.5], ["O", "4c", 0.2296, 0.6562, 0.7354], ["O", "4c", 0.2348, 0.4936, 0.2751], ["O", "4c", 0.2393, 0.3422, 0.7384]], "relaxed_in": "r²SCAN+U (U = 2.4 eV on Ni)", "starting_structure": "a calculated one from the Open Quantum Materials Database"}, "ground_state": {"method": "r²SCAN+U", "program": "dft", "energy_above_hull_meV_per_atom": 4, "magnetic_order": "antiferromagnetic"}, "notes_on_the_results": {"notes": ["They are fitted to E = −Σ J e·e over pairs of unit vectors, so a positive J favours parallel spins. There are 16 couplings, out to 6.5 Å, which take in those of longer bonds. Of the couplings, 3 are too small to tell from none, and taken as none. The fit has no separate term for 2 bonds within that reach, the shortest at 5.90 Å, so their couplings are either missing or taken in by others. The fit misses the energies by 0.33 meV per spin, where those energies span 57 meV per spin. In this method it is a metal, whose couplings can reach much further than these cells show, so the fit is rougher than an insulator's.", "All of one atom's couplings add up to: Ni +44.2, Os +78.0 meV. In such a sum each counts as positive where it favours this order. In the model, parallel spins lie 15 meV per spin above this order, with the structure held.", "In the model this order is stable against every small turn, so no spiral, canting or other order lies lower.", "The magnons are from linear spin-wave theory without anisotropy. The higher magnons would be broadened by the electrons' spin flips.", "The remaining notes are on the crystal's structure and ground state.", "The crystal has moments on Os, which has no U, and in our tests on such compounds so narrow a gap in r²SCAN+U was typically a seventh of HSE06's."]}, "run_times": {"this_property": ["r²SCAN+U single point, 25 runs (spin-polarised): from 23 s (12 atoms, 360 k-points) to 1.7 min (24 atoms, 192 k-points) on 16 vCPUs, summing to 26 min.", "UppASD, classical Heisenberg Monte Carlo temperature scan with the model's ground state and spin waves (4 spins and 40 couplings per cell, supercells of some thousands of spins): 21 s on 16 vCPUs (AMD EPYC).", "Together these used 7.0 vCPU-hours."]}}